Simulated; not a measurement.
{"fragment": "HCN", "formula": "CHN", "face": "CoSi₂(110)", "about": "Part of a network of reactions for the thermal atomic layer deposition of CoSi2 on itself. The slab was cut from the crystal at rev-vdW-DF2's lattice (a = 5.349 Å), and is 7.6 Å thick, with its lowest 60% of atoms held and Co and Si outermost. In rev-vdW-DF2 its surface energy is 16% above that of the lowest face that was tried, (111), at chemical potentials midway between those of the film's equilibria with its two neighbouring solids. In rev-vdW-DF2's tests of this slab with Cl, CO and an adatom, a finer k-mesh than the energies' moved an energy of adsorption by up to 0.03 eV (1.8%), a wider cell (where the site was the same) by 0.02 eV (1.3%), and more held layers by 0.03 eV (1.8%), where the percentages are of those energies' mean size.", "method": "Plane-wave PAW DFT. rev-vdW-DF2 made the structures and vibrations, from starts that learned potentials proposed, and r²SCAN+rVV10, optB88-vdW and RPBE are single points on those structures. optB88-vdW is close kin to rev-vdW-DF2, so their agreement shows little, and RPBE has no dispersion, so it binds large fragments too weakly. A star marks what is adsorbed. Each fragment is alone in its cell on a clean face, where a film that grows is crowded and rough. Energies are electronic, with no zero-point energy unless they say so. The slab is Co30Si60, with its lowest 54 atoms held, in a cell of 1.21 nm² by 22.5 Å, with a dipole correction. Its k-mesh is 2×2 shifted for structures and 3×3 shifted for energies, which are extrapolated from a Gaussian smearing of 0.2 eV. Each energy had a search for lower electronic states. rev-vdW-DF2's also tested for a magnet, and the other methods have spin only where it found one. Free molecules and solids were relaxed in rev-vdW-DF2 too, in cells and meshes of their own, and each method has one cutoff for them and the slab. Atoms count as bonded within 1.22 times the sum of their covalent radii plus 0.1 Å, and hollows of different stacking aren't told apart. Wavenumbers are with the slab held still, so by the reduced mass the stretch of a bond to one of its atoms is too low, by up to about half where that atom is much the lighter.", "search": "The learned potential PET-MAD relaxed 40 starts, which were made by docking it at random sites. It then tried 16 changes to the lowest. Another learned potential relaxed 96 more starts. DFT relaxed 3 of the proposed structures.", "known_errors": ["Against 9 binding energies of H, O and small molecules on Ru, Rh and Ir, derived from measurements, the mean absolute error was 0.33 eV (29% of the mean size) in rev-vdW-DF2, 0.49 (43%) in r²SCAN+rVV10, 0.33 (29%) in optB88-vdW and 0.29 (25%) in RPBE. In rev-vdW-DF2, all of them were too strong. RPBE's error is mostly that of NH₃ and two alkanes, which it binds too weakly or not at all. In rev-vdW-DF2, 7 differences between them of over 0.2 eV (0.61 on average) were 25% off, and 100% had the right sign. So rev-vdW-DF2 missed our pass mark (0.2 eV and 25%, with differences under 50% off and 85% right in sign). Trends between faces are barely tested. No measured case had a halogen, a precursor or a large ligand, or was on Mo or a compound.", "A random 75 early fragments were searched again, about three times as hard and from another seed. In rev-vdW-DF2 that found a state over 0.1 eV lower (3% of a mean formation energy) in 6 of them, by at most 0.8 eV. The larger ones among them had had about 50 to 65 starts on PET-MAD, where later ones have 112."], "adsorption_energy_eV": {"reaction": "HCN(g) → HCN*", "rev-vdW-DF2": -1.46, "r²SCAN+rVV10": -1.75, "optB88-vdW": -1.39, "RPBE": -0.78, "range": "0.97 eV, 72% of their mean size (0.36 eV without RPBE)", "signs": "agree"}, "formation_energy_eV": {"reaction": "CH4(g) + NH3(g) → HCN* + 3 H2(g)", "rev-vdW-DF2": 1.75, "r²SCAN+rVV10": 1.84, "optB88-vdW": 1.71, "RPBE": 2.42, "range": "0.71 eV, 37% of their mean size (0.13 eV without RPBE)", "signs": "agree"}, "desorption": {"about": "Whole, by detailed balance with an ideal gas, assuming that every collision sticks with no barrier, on 15 sites a nm². It may react sooner. The adsorbate's atoms vibrate harmonically on a rigid slab, with imaginary modes and those under 50 cm⁻¹ raised to that, which understates the entropy of what is loosely bound.", "°C": [200, 300, 400], "rev-vdW-DF2_zero_point_change_on_adsorbing_eV": 0.07, "free_energy_of_adsorption_at_10_Pa_eV": {"rev-vdW-DF2": [-0.19, 0.07, 0.33], "r²SCAN+rVV10": [-0.48, -0.22, 0.04], "optB88-vdW": [-0.12, 0.14, 0.4], "RPBE": [0.49, 0.75, 1.01]}, "log10_rate_constant_per_s": {"rev-vdW-DF2": [2.2, 4.8, 6.6], "r²SCAN+rVV10": [-0.9, 2.2, 4.4], "optB88-vdW": [3.0, 5.4, 7.1], "RPBE": [9.4, 10.7, 11.7], "range": [10.3, 8.5, 7.3], "range_without_RPBE": [3.9, 3.2, 2.7]}}, "in_rev-vdW-DF2": {"bonded": "C to 1 Co and 1 Si; N to 1 Co and 1 Si", "bonds_to_the_slab_Å": {"C1–Si(s)": [1.93], "C1–Co(s)": [2.04], "N3–Si(s)": [1.74], "N3–Co(s)": [2.0]}, "own_bonds_Å": {"C1–H2": 1.1, "C1–N3": 1.33}, "bader_charge_e": -1.6, "bader_charges_e": {"C1": -0.15, "H2": 0.06, "N3": -1.51}, "work_function_eV": {"clean": 5.09, "with_it": 5.03}, "d_band_centre_of_the_bonded_atoms_when_clean_eV": -1.17, "largest_move_of_a_slab_atom_Å": 0.12, "wavenumbers_cm-1": "225 312 353 484 531 771 1198 1300 2935", "poses_and_their_eV_above_it_on_the_structures_mesh": [["C to 1 Co and 1 Si; N to 1 Co and 1 Si", 0.0], ["C to 1 Si; N to 1 Si", 0.08], ["C to 1 Si; N to 1 Co and 1 Si", 0.12]], "structure_Å": "C1 0.00 0.00 1.45; H2 0.10 0.44 2.46; N3 0.40 -1.26 1.30; Co(s) 1.47 -0.13 0.04; Si(s) -0.55 1.22 0.06; Si(s) 0.75 -2.45 0.07"}, "run_times": ["a search for a fragment's poses with the learned potential PET-MAD (93 atoms): 218 s on 16 vCPUs (AMD EPYC).", "relaxations with a learned potential, and not DFT (93 atoms): 17 s on one shared H100.", "rev-vdW-DF2 relaxation of a slab, 4 runs (90 to 93 atoms): 25 to 145 s each on 16 vCPUs (AMD EPYC, Intel Xeon).", "rev-vdW-DF2 single point on a slab, with a search for lower electronic states, 4 runs (90 to 93 atoms): 28 to 450 s each on 16 vCPUs (AMD EPYC, Intel Xeon).", "r²SCAN+rVV10 single point on a slab, with a search for lower electronic states, 2 runs (90 to 93 atoms): 234 to 310 s each on 16 vCPUs (Intel Xeon).", "optB88-vdW single point on a slab, with a search for lower electronic states, 2 runs (90 to 93 atoms): 46 to 52 s each on 16 vCPUs (AMD EPYC, Intel Xeon).", "RPBE single point on a slab, with a search for lower electronic states, 2 runs (90 to 93 atoms): 45 to 50 s each on 16 vCPUs (AMD EPYC, Intel Xeon).", "rev-vdW-DF2 force constants of an adsorbate by finite differences in the DFT code (93 atoms): 305 s on 16 vCPUs (Intel Xeon)."]}